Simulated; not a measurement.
{"formula": "Zn2SiO4", "space_group": "I-42d", "property": "band gap under pressure", "method": {"name": "r²SCAN, from cells of slightly less and more volume with the shape and atoms relaxed, at 0 K", "program": "dft", "known_error": "In our tests of r²SCAN on nine mostly stiff crystals without moments, the gap's dE/d ln V was on average 1.0 eV from the measured one and its dE/dP 7 meV per GPa, though a soft crystal's error per GPa can be many times that."}, "notes": ["The remaining notes are on the crystal's structure and ground state.", "The measured crystal that matches it was made under high pressure, and may be only metastable at normal pressure.", "A real form can lie above another if it is made at high pressure or temperature. DFT can also misrank two forms, as r²SCAN puts rutile above anatase, and hcp Co above bcc.", "The gap in r²SCAN is typically 20 to 30% too narrow, by our tests."], "caution": "The crystal's structure or ground state is in some doubt; see the notes after the results.", "structure": {"cell": {"a": 7.013, "c": 6.442}, "sites": [["Zn", "8d", 0.3438, 0.25, 0.125], ["Si", "4a", 0, 0, 0], ["O", "16e", 0.0151, 0.693, 0.3921]], "relaxed_in": "r²SCAN", "starting_structure": "a measured one from the Crystallography Open Database"}, "values": {"gap_slope_with_pressure_meV_per_GPa": 35.6, "gap_slope_with_log_volume_eV": -5.32, "least_direct_gap_slope_with_log_volume_eV": -4.57, "hydrostatic_bulk_modulus_GPa": 149}, "ground_state": {"method": "r²SCAN", "program": "dft", "energy_above_hull_meV_per_atom": 15, "band_gap_eV": 3.4, "magnetic_order": "none"}, "notes_on_the_results": {"notes": ["With 2% less and more volume (steps of 0.02 in ln V), and the shape and atoms relaxed, the pressure changes by +3.07 and −2.90 GPa, which is a bulk modulus of 149 GPa. Each 1% of volume changes a by 0.34% and c by 0.32%.", "The r²SCAN gap changes by +107 meV when squeezed and by −106 meV when stretched, so dE/d ln V is −5.32 eV and dE/dP is 35.6 meV per GPa.", "The least direct gap changes by +88 meV when squeezed and by −95 meV when stretched, so its dE/d ln V is −4.57 eV and its dE/dP is 30.6 meV per GPa.", "The remaining notes are on the crystal's structure and ground state.", "The crystal lies 15 meV per atom above another structure of this formula, a measured one (COD 9007627) in space group R-3."]}, "run_times": {"this_property": ["r²SCAN relaxation in a fixed cell, 5 runs (14 atoms, 256 k-points): from 4 s (1 step) to 14 s (5 steps) on 16 vCPUs (AMD EPYC), summing to 46 s.", "r²SCAN single point with band energies, 3 runs (14 atoms, 4×4×4 k-mesh, bands at 39 k-points): 14 s each on 4 vCPUs (AMD EPYC), summing to 42 s.", "Together these used 15 vCPU-minutes."]}}